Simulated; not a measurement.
{"material": "amorphous Fe₇₀B₂₅Co₅", "nominal_atomic_percent": {"B": 25.0, "Co": 5.0, "Fe": 70.0}, "how_its_cells_were_made": "The learned potential PET-OMat-S 1.0 cooled 4 melts of about 100 atoms (starting temperature 2500 to 2600 K) at 68 to 72 K/ps, with its pressure corrected to DFT's, to 45% of their starting temperature, and then to 300 K in a few ps. VASP, in r²SCAN at one k-point, with collinear spin from a ferromagnetic start, then relaxed each glass's atoms and volume at 0 K. So fast a quench leaves more disorder than a real glass has, and the composition may really crystallise or unmix.", "cell": "Number 2 of 4. One cell's values scatter about the glass's.", "atoms_in_the_cell": {"B": 25, "Co": 5, "Fe": 70}, "structure": {"method": "A learned potential's quench, relaxed in r²SCAN by VASP.", "cubic_cell_side_angstrom": 10.053, "positions_angstrom": {"B": [[9.4, 6.84, 2.49], [3.94, 3.37, 4.87], [7.72, 7.14, 5.42], [1.76, 9.4, 0.74], [4.28, 7.93, 8.98], [9.41, 5.12, 9.63], [5.48, 0.24, 0.17], [5.37, 2.33, 4.94], [9.57, 3.35, 9.73], [1.13, 1.65, 6.99], [5.37, 8.58, 5.97], [2.89, 0.89, 3.54], [1.94, 0.11, 6.53], [4.53, 0.91, 7.52], [9.57, 5.69, 3.76], [6.21, 5.7, 10.0], [8.08, 2.81, 2.32], [3.27, 5.98, 1.6], [5.81, 7.96, 2.77], [8.12, 8.08, 10.02], [0.01, 10.05, 4.0], [9.03, 7.49, 6.65], [2.77, 1.92, 1.91], [8.04, 2.13, 9.31], [2.53, 3.18, 9.83]], "Co": [[5.23, 3.89, 0.33], [1.12, 7.92, 6.52], [0.71, 4.25, 4.44], [3.3, 4.05, 1.52], [5.8, 9.36, 8.25]], "Fe": [[6.65, 1.92, 1.05], [4.5, 9.44, 4.2], [7.56, 6.31, 3.53], [3.38, 7.33, 5.54], [6.92, 9.0, 4.28], [8.51, 0.35, 2.59], [4.19, 5.19, 6.27], [9.21, 1.86, 0.93], [5.98, 4.53, 8.22], [4.26, 6.03, 9.77], [8.19, 3.98, 4.17], [2.35, 2.96, 3.6], [5.9, 0.61, 6.03], [5.29, 6.1, 2.02], [9.96, 7.06, 0.42], [5.34, 7.02, 7.45], [7.94, 8.3, 2.0], [1.15, 1.39, 4.94], [7.88, 0.98, 7.5], [2.65, 7.63, 0.5], [9.9, 1.32, 8.64], [9.71, 2.3, 3.41], [9.94, 9.9, 6.4], [2.7, 6.91, 8.09], [8.51, 3.94, 7.92], [3.53, 1.25, 5.52], [9.26, 8.15, 4.44], [2.82, 1.75, 8.16], [3.43, 7.59, 2.94], [7.56, 0.05, 9.94], [9.05, 8.74, 8.35], [5.94, 1.88, 8.71], [6.56, 4.15, 2.24], [7.61, 4.0, 0.08], [2.3, 3.29, 6.13], [7.81, 6.44, 8.54], [1.71, 5.26, 9.94], [9.24, 5.57, 5.92], [1.08, 3.24, 1.39], [4.58, 2.18, 2.99], [4.21, 1.88, 0.46], [4.79, 2.94, 6.8], [1.41, 9.26, 8.62], [2.01, 9.23, 4.52], [1.72, 1.29, 0.15], [0.84, 8.42, 2.48], [6.85, 5.44, 6.21], [6.82, 1.8, 3.68], [1.33, 5.85, 2.24], [9.25, 4.59, 1.92], [0.96, 3.52, 8.24], [1.7, 5.44, 6.41], [5.68, 4.38, 4.36], [9.79, 9.54, 0.52], [7.79, 6.23, 0.97], [9.67, 2.82, 6.13], [3.31, 5.24, 3.84], [0.16, 6.36, 8.12], [1.12, 0.72, 2.39], [3.42, 4.23, 8.37], [7.45, 8.78, 6.57], [3.62, 9.18, 7.01], [8.38, 0.81, 5.07], [7.11, 2.92, 6.15], [5.98, 9.95, 2.14], [3.62, 9.74, 9.46], [5.51, 6.91, 4.62], [1.25, 6.78, 4.39], [5.84, 8.03, 0.42], [3.48, 9.88, 1.85]]}}, "density": {"method": "The volume that VASP's r²SCAN gave after the learned potential's quench.", "known_error": "Against 31 measured amorphous metals it was 3% high on average, and its root-mean-square error in a change was 9%.", "g_per_cm3": 7.31}}